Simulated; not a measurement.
{"formula": "Sr2LuWO6", "space_group": "C2/m", "property": "band gap", "method": {"name": "HSE06, without phonons or spin–orbit coupling", "program": "dft", "known_error": "In our one test on a magnet of a 4d or 5d metal HSE06's gap was about 2 eV wider than the measured one, and in 44 magnetic insulators of 3d metals it missed by 0.7 eV on average."}, "notes": ["Whether the gap is direct is judged in the zone of the magnetic cell, which is twice as large as the crystal's primitive cell and folds its bands.", "Spin–orbit coupling, which is left out, may change this gap.", "An atomic sphere holds only a third to three quarters of a 4d or 5d ion's spin.", "The remaining notes are on the crystal's structure and ground state.", "The gap in r²SCAN+U may be too narrow, but a U on Mo or W can also open a gap in a crystal that is really a metal.", "The magnetic orders were compared without spin–orbit coupling, which is strong on W, and can change which is lowest.", "r²SCAN+U can choose the wrong magnetic order, or give one to a crystal that really has none.", "A U can give moments to a compound with one d electron that really has none, as it does the metal SrVO₃, and VO₂, whose ions really pair."], "caution": "Some of these results are doubtful; see the notes after them.", "structure": {"cell": {"a": 9.905, "b": 5.827, "c": 5.848, "beta": 125.82}, "sites": [["Sr", "4i", 0.2484, 0, 0.7349], ["Lu", "2a", 0, 0, 0], ["W", "2d", 0, 0.5, 0.5], ["O", "4i", 0.2686, 0, 0.1885], ["O", "8j", 0.0449, 0.2587, 0.3054]], "relaxed_in": "r²SCAN+U (U = 3 eV on W)", "starting_structure": "a calculated one, made by putting other elements into a structure from the Materials Project or the Crystallography Open Database and relaxing it with the learned potential PET-OMat"}, "values": {"band_gap_eV": 1.22, "gap_type": "indirect", "least_direct_gap_eV": 1.29, "band_gap_with_spin_orbit_eV": null, "sizes_of_the_largest_moments_within_atomic_spheres_μB": {"W": 0.41}}, "ground_state": {"method": "r²SCAN+U", "program": "dft", "energy_above_hull_meV_per_atom": 2, "band_gap_eV": 1.29, "band_gap_with_spin_orbit_eV": 1.26, "magnetic_order": "antiferromagnetic"}, "notes_on_the_results": {"notes": ["HSE06 can hold up moments and open a false gap in a compound of a 4d or 5d metal that is really a metal, as many ruthenates and molybdates are.", "HSE06 with spin–orbit coupling isn't set up here for magnets. The change that the coupling makes in r²SCAN+U would leave a gap of 1.20 eV, but what it does to this partly filled shell there needn't hold in HSE06.", "The remaining notes are on the crystal's structure and ground state.", "The lowest calculated mixture of competing phases rests on the fitted energy of W, with which that metal's compounds are usually off by 0.1 eV for each of its atoms, and seldom by over 0.3. Alloys and other metal-rich compounds of W are left out in r²SCAN+U, and one of them might lower the mixture."]}, "run_times": {"this_property": ["HSE06 single point with band energies, 2 runs (20 atoms, 24 k-points, bands at 5 k-points, spin-polarised): 2.3 to 2.6 min each on 16 vCPUs (Intel Xeon).", "PBEsol+U single point, 2 runs (20 atoms, 8 k-points, spin-polarised): 6 to 13 s each on 4 vCPUs.", "PBEsol+U search for the lowest filling of the orbitals (20 atoms, 8 k-points, spin-polarised, light settings): 39 s on 4 vCPUs (Intel Xeon).", "Together these used 83 vCPU-minutes."]}}